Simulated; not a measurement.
{"formula": "Rb2LiHgCl5", "space_group": "Cmc2_1", "property": "orbital make-up of the electronic states", "method": {"name": "r²SCAN+rVV10, with Löwdin's projections of the states", "program": "our DFT code", "known_error": "In our tests on 61 crystals, our DFT code and VASP agreed within 0.05 eV on a centre and 1 point on a share nine times in ten, but another choice of orbitals often changes a share by 10 to 60% of itself, and typically moves a centre by 0.1 eV, or by 0.3 for an early metal's d and 0.7 for a metal's p."}, "notes": ["Our DFT code projects the states on free atoms' orbitals, made orthogonal by Löwdin's method, and our own script averages over energy, so counts and shares are approximate.", "A shell's centre is the mean energy of the middle 80% of its filled states, over all its element's atoms, and its marks are the means around their 10% and 90% points. Its count includes its share of the bonds, so a formally empty shell has one too.", "Energies are from the valence-band top, and states are counted down to −17 eV. A shell may have gaps between its marks, so its centre is a mean and needn't be a level. Weight in a distant band can pull a mark far out, and the centre too.", "The shares of the highest filled and the lowest empty state are means over any states that are degenerate with them. Those within 0.3 eV can differ, since a flatter band nearby can outweigh that state.", "These states are calculated without spin–orbit coupling, which would split Hg 5d and Rb 4p.", "The remaining notes are on the crystal's structure and ground state.", "The gap of a halide in r²SCAN+rVV10 is typically 25 to 35% too narrow, by our tests."], "caution": "Some of these results are doubtful; see the notes after them.", "values": {"filled_shells": {"Rb 4p": {"electrons_per_atom": 6.0, "centre_eV": -8.4, "lower_mark_eV": -8.6, "upper_mark_eV": -8.2}, "Hg 5d": {"electrons_per_atom": 10.0, "centre_eV": -5.0, "lower_mark_eV": -5.4, "upper_mark_eV": -3.4}, "Cl 3p": {"electrons_per_atom": 5.7, "centre_eV": -1.16, "lower_mark_eV": -2.8, "upper_mark_eV": -0.3}}, "shares_within_0.3_eV_of_the_valence_band_top_percent": {"Cl 3p": 89, "Hg 5d": 9, "the rest": 2}, "shares_within_0.3_eV_of_the_conduction_band_bottom_percent": {"Cl 3p": 30, "Hg 5d": 1, "the rest": 69}, "shares_of_the_highest_filled_state_percent": {"Cl 3p": 85, "Hg 5d": 14, "the rest": 1}, "shares_of_the_lowest_empty_state_percent": {"Cl 3p": 26, "Hg 5d": 1, "the rest": 73}}, "structure": {"cell": {"a": 4.24, "b": 18.206, "c": 12.884}, "sites": [["Rb", "4a", 0, 0.1108, 0], ["Rb", "4a", 0, 0.1296, 0.3833], ["Li", "4a", 0, 0.4337, 0.2518], ["Hg", "4a", 0, 0.2096, 0.6727], ["Cl", "4a", 0, 0.0675, 0.6613], ["Cl", "4a", 0, 0.2878, 0.0359], ["Cl", "4a", 0, 0.309, 0.319], ["Cl", "4a", 0, 0.3465, 0.6892], ["Cl", "4a", 0, 0.5004, 0.401]], "relaxed_in": "r²SCAN+rVV10", "starting_structure": "a calculated one from the Alexandria database"}, "ground_state": {"method": "r²SCAN+rVV10", "program": "our DFT code", "energy_above_hull_meV_per_atom": 20, "magnetic_order": "none"}, "notes_on_the_results": {"notes": ["The highest energy at which Rb 4p holds most of the states is −8.17 eV, and the next band begins 2.70 eV above that.", "The rest of the states lies in shells that aren't named, such as most elements' outer s, or in no orbital, as between the atoms. At the conduction-band bottom it is so large that the named shells are a poor description. Most metals' empty p shells aren't projected on, so their neighbours' counts and shares take in part of that weight."]}, "run_times": {"this_property": ["Our DFT code, r²SCAN+rVV10 single point with density of states (18 atoms, 108 k-points, 980-point k-mesh for the density of states): 2.1 min on 16 vCPUs (Intel Xeon)."]}}